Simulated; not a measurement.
{"formula": "La5Ru2Ga", "space_group": "I4/mcm", "property": "orbital make-up of the electronic states", "method": {"name": "r²SCAN, with Löwdin's projections of the states", "program": "our DFT code", "known_error": "In our tests on 61 crystals, our DFT code and VASP agreed within 0.05 eV on a centre and 1 point on a share nine times in ten, but another choice of orbitals often changes a share by 10 to 60% of itself, and typically moves a centre by 0.1 eV, or by 0.3 for an early metal's d and 0.7 for a metal's p."}, "notes": ["Our DFT code projects the states on free atoms' orbitals, made orthogonal by Löwdin's method, and our own script averages over energy, so counts and shares are approximate.", "A shell's centre is the mean energy of the middle 80% of its filled states, over all its element's atoms, and its marks are the means around their 10% and 90% points. Its count includes its share of the bonds, so a formally empty shell has one too.", "Energies are from the Fermi level, and states are counted down to −12 eV, or −17 for La 5d, Ga 4s and Ga 4p. A shell may have gaps between its marks, so its centre is a mean and needn't be a level. Weight in a distant band can pull a mark far out, and the centre too.", "Densities of states are of both spins, and are converged to about 5%, except beside narrow peaks and in dips. Those at the Fermi level are averaged over about 0.1 eV, so beside a steep edge they take in its tail.", "The rest of the states lies in shells that aren't named, such as most elements' outer s, or in no orbital, as between the atoms. Most metals' empty p shells aren't projected on, so their neighbours' counts and shares take in part of that weight.", "The d shell of La is wide enough to take in part of the neighbours' states, so its weight in the filled states and at the Fermi level can be too high.", "The f shell of La is empty in the free atom, so its count is mixed in from other states, and its weight in the filled states and at the Fermi level depends much on the projection."], "values": {"filled_shells": {"La 5d": {"electrons_per_atom": 2.1, "centre_eV": -1.85, "lower_mark_eV": -3.5, "upper_mark_eV": -0.4}, "La 4f": {"electrons_per_atom": 0.2, "centre_eV": -1.47, "lower_mark_eV": -2.7, "upper_mark_eV": -0.3}, "Ru 4d": {"electrons_per_atom": 7.4, "centre_eV": -2.03, "lower_mark_eV": -2.8, "upper_mark_eV": -1.2}, "Ga 4s": {"electrons_per_atom": 1.2, "centre_eV": -5.82, "lower_mark_eV": -6.0, "upper_mark_eV": -4.8}, "Ga 4p": {"electrons_per_atom": 2.3, "centre_eV": -1.14, "lower_mark_eV": -2.4, "upper_mark_eV": -0.4}}, "states_at_the_fermi_level_per_eV_per_atom": 1.06, "mean_states_per_eV_per_atom_in_ranges_from_the_fermi_level": {"−1.5 to 0 eV": 0.92, "−0.3 to 0 eV": 0.75, "0 to 0.3 eV": 1.15, "0 to 1.5 eV": 1.25}, "shares_at_the_fermi_level_percent": {"La 5d": 62, "Ga 4p": 9, "Ru 4d": 8, "La 4f": 7, "the rest": 14}, "states_at_the_fermi_level_per_eV_per_atom_of_its_element": {"La 5d": 1.05, "La 4f": 0.12, "Ru 4d": 0.36, "Ga 4s": 0.023, "Ga 4p": 0.72}}, "structure": {"cell": {"a": 7.901, "c": 14.195}, "sites": [["La", "4c", 0, 0, 0], ["La", "16l", 0.1684, 0.6684, 0.133], ["Ru", "8h", 0.3608, 0.8608, 0], ["Ga", "4a", 0, 0, 0.25]], "relaxed_in": "r²SCAN", "starting_structure": "a calculated one from the Alexandria database"}, "ground_state": {"method": "r²SCAN", "program": "our DFT code", "energy_above_hull_meV_per_atom": 40, "magnetic_order": "none"}, "notes_on_the_results": {"notes": ["Within 1.5 eV of the Fermi level the density of states, per eV and atom and averaged over about 0.1 eV, is highest (1.84) at the lower end of that range. Within 1.5 eV of the Fermi level it is lowest (0.23) at −0.40 eV."]}, "run_times": {"this_property": ["Our DFT code, r²SCAN single point with density of states (16 atoms, 5×5×5 k-mesh, 10×10×10 k-mesh for the density of states): 46 s on 16 vCPUs (AMD EPYC)."]}}